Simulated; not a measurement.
{"formula": "Mg2NbPd3Sb3", "space_group": "Cc", "property": "refractive index and optical absorption", "method": {"name": "r²SCAN by independent particles, moved to HSE06's gap, without excitons, local fields, phonons or spin–orbit coupling", "program": "dft", "known_error": "In our tests on 54 crystals with direct gaps over 1.2 eV, it missed the refractive index measured below the gap by 3% on average, while Abbe numbers were about a quarter too high, and absorption near the edge was often only half the measured."}, "notes": ["If p, d or f levels of Sb form a band edge, spin–orbit coupling mixes them, which can brighten a weak or forbidden transition, though not one that parity forbids, and can shrink the spread between polarisations.", "The onsets share the error of HSE06's gap. In our tests on nine compounds of Pd, Pt or Ir without moments, none an oxide, fluoride or chloride, HSE06 missed the measured gap by 0.3 eV on average, either way.", "Coordinates of k are in the reciprocal axes of the conventional cell."], "caution": "The crystal's structure or ground state is in some doubt; see the notes after the results.", "structure": {"cell": {"a": 7.694, "b": 13.292, "c": 7.675, "beta": 109.5}, "sites": [["Mg", "4a", 0, 0.0835, 0], ["Mg", "4a", 0.0039, 0.2502, 0.5001], ["Nb", "4a", 0.0044, 0.4162, 0.0012], ["Pd", "4a", 0.3677, 0.4163, 0.1228], ["Pd", "4a", 0.3814, 0.2444, 0.6231], ["Pd", "4a", 0.3853, 0.0772, 0.1325], ["Sb", "4a", 0.2467, 0.0834, 0.7534], ["Sb", "4a", 0.2541, 0.2472, 0.2493], ["Sb", "4a", 0.2554, 0.4137, 0.7478]], "relaxed_in": "r²SCAN", "starting_structure": "a calculated one from the Open Quantum Materials Database"}, "values": {"refractive_index_at_long_wavelengths": 4.63, "electronic_permittivity": 21.4, "refractive_index_at_589_nm": 4.43, "refractive_index_at_589_nm_by_polarisation": {"along b": 4.47, "perpendicular to the ab plane": 4.45, "along a": 4.4}, "birefringence_at_long_wavelengths": 0.031, "birefringence_at_589_nm": 0.067, "abbe_number": null, "onset_of_direct_absorption_at_1_per_μm_eV": 0.99, "onset_above_band_gap_eV": 0.29, "onset_of_direct_absorption_at_10_per_μm_eV": 1.12, "direct_absorption_at_589_nm_per_μm": 51, "efficiency_of_an_ideal_solar_cell_0.5_μm_thick_by_direct_absorption_percent": 19.9}, "ground_state": {"method": "r²SCAN", "program": "dft", "energy_above_hull_meV_per_atom": 0, "magnetic_order": "none"}, "notes_on_the_results": {"notes": ["Every transition is moved up by 0.16 eV, which makes the least direct gap 0.73 eV, as in HSE06. The band gap in HSE06 is 0.70 eV, and without phonons nothing is absorbed between the two.", "The transition across r²SCAN's least direct gap, at the zone-boundary point k = (0, 1, 0), is weak: its Kane energy 2|p|²/m is 0.17 eV, as a mean over polarisations. The first transition at that point whose mean Kane energy is 1 eV or more lies 1.75 eV higher.", "Some polarisation reaches 1 per μm at 0.81 eV, and at 1.02 eV all of them do, a spread of 0.21 eV. The first polarisation lies at 41° from a and the last along b, 90° apart.", "Up to 8 eV, the mean ε₂, smoothed by 0.1 eV, has a peak of 21 at 2.2 eV.", "Light of 589 nm lies above the direct gap, so the index there is the real part of a complex one, which we haven't tested and which can change fast with the wavelength. The mean index doesn't rise from 656 nm to 486, where it is 4.51 and 3.78, so it has no Abbe number.", "Sunlight (AM1.5G) offers 60.7 mA/cm² above the band gap of 0.70 eV, of which a film 500 nm thick on a mirror, with no reflection at its front, absorbs 51.7. With only the radiative loss of a perfect absorber with that gap, a film's efficiency would be 19.9%.", "The remaining notes are on the crystal's structure and ground state.", "Without spin–orbit coupling, a narrow gap in r²SCAN of a compound of Sb, Te, Hg or Tl can be too wide as well as too narrow."]}, "run_times": {"this_property": ["HSE06 single point with band energies (18 atoms, 36 k-points, bands at 6 k-points): 2.9 min on 16 vCPUs (Intel Xeon).", "r²SCAN single point with independent-particle optics (18 atoms, 100 k-points, 243 bands, k·p interpolation between the k-points): 2.8 min on 16 vCPUs (Intel Xeon).", "r²SCAN single point with independent-particle optics (18 atoms, 100 k-points, 1 k-point for the optics, 66 empty bands): 83 s on 16 vCPUs (Intel Xeon).", "Together these used 1.9 vCPU-hours."]}}